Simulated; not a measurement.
{"formula": "Mg5Zn", "space_group": "P4/mmm", "property": "surface energy and work function", "of": {"face": "(1 0 0)", "termination": "half a plane of Mg2Zn, with 3 Mg at 1.59 Å beneath it as cut"}, "method": {"name": "r²SCAN on a slab", "program": "dft", "known_error": "In our r²SCAN tests, work functions were 0.2 eV too low on average and up to 0.7 (37 faces of 16 crystals), and five elements' mean surface energies within 21% of measurement; compounds' are untested."}, "notes": ["The surface stress is rough: in our test on one face of a metal, it went from 0.8 to 1.9 N/m with the mesh and the thickness.", "The cut leaves half of one plane on each side, and a face that ends in a whole plane can have very different values.", "The cut breaks 33.0 Mg–Mg (3.16 to 3.18 Å), 10.1 Mg–Zn (2.84 Å) and 2.5 Zn–Zn (3.18 Å) bonds per nm², for the two new faces together.", "The slab is bare and stoichiometric. A learned potential (PET-OMat) chose its cut and starting positions, from which r²SCAN relaxed it. A reconstruction may have been missed, and no other thickness was tried."], "values": {"surface_energy_J_per_m2": 0.81, "work_function_eV": 3.77, "tensile_surface_stress_averaged_over_directions_N_per_m": 0.7, "outer_atoms_move_out_from_slab_middle_A": {"Mg": -0.11, "Zn": -0.37}}, "structure": {"cell": {"a": 3.18, "c": 12.398}, "sites": [["Mg", "1a", 0, 0, 0], ["Mg", "2g", 0, 0, 0.3603], ["Mg", "2h", 0.5, 0.5, 0.1789], ["Zn", "1d", 0.5, 0.5, 0.5]], "relaxed_in": "r²SCAN", "starting_structure": "a calculated one from the Alexandria database", "slab": {"atoms": 60, "thickness_A": 15.9, "surface_cell": {"a": 3.18, "b": 24.8, "gamma": 90.0}}}, "ground_state": {"method": "r²SCAN", "program": "dft", "energy_above_hull_meV_per_atom": 32, "magnetic_order": "none"}, "notes_on_the_results": {"notes": ["Another cut of this face gives 0.86 J/m², as the mean of its two sides.", "Another cut of this face gives 0.82 J/m², as the mean of its two sides."]}, "run_times": {"this_property": ["The learned potential PET-OMat, first guess at the structure, which DFT may not use (6 atoms): 10 s on 4 vCPUs (AMD EPYC).", "The learned potential PET-OMat, screening and relaxations of candidate slabs, 3 runs (at most 112 atoms): from 19 s (1 face) to 2.9 min (14 faces) on 16 vCPUs, summing to 4.6 min.", "r²SCAN relaxation in a fixed cell, 4 runs (cell with vacuum): from 54 s (30 atoms, 36 k-points, 4 steps) to 78 s (60 atoms, 24 k-points, 4 steps) on 16 vCPUs (Intel Xeon), summing to 4.3 min.", "r²SCAN relaxation in a fixed cell, 2 runs (6 atoms, 144 k-points, cell with vacuum, 4 steps): 18 s each on 4 vCPUs (Intel Xeon).", "r²SCAN single point, 5 runs: from 31 s (12 atoms, 1,071 k-points) to 79 s (30 atoms, 85 k-points, cell with vacuum) on 16 vCPUs, summing to 4.7 min.", "r²SCAN single point, 5 runs (6 atoms): from 16 s (289 k-points, cell with vacuum) to 32 s (1,768 k-points) on 4 vCPUs (Intel Xeon), summing to 1.8 min.", "Together these used 3.8 vCPU-hours.", "These runs were for 6 cuts of its faces together."]}}